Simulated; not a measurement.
{"formula": "BaZrSe2S", "space_group": "P4/mmm", "property": "refractive index and optical absorption", "method": {"name": "r²SCAN+rVV10 by independent particles, moved to HSE06's gap, without excitons, local fields, phonons or spin–orbit coupling", "program": "dft", "known_error": "In our tests on 54 crystals with direct gaps over 1.2 eV, it missed the refractive index measured below the gap by 3% on average, while Abbe numbers were about a quarter too high, and absorption near the edge was often only half the measured."}, "caution": "Some of these results are doubtful; see the notes after them.", "structure": {"cell": {"a": 5.265, "c": 4.97}, "sites": [["Ba", "1a", 0, 0, 0], ["Zr", "1d", 0.5, 0.5, 0.5], ["Se", "2e", 0, 0.5, 0.5], ["S", "1c", 0.5, 0.5, 0]], "relaxed_in": "r²SCAN+rVV10", "starting_structure": "a calculated one from the Alexandria database"}, "values": {"refractive_index_at_long_wavelengths": 3.06, "electronic_permittivity": 9.38, "refractive_index_at_589_nm": 3.37, "refractive_index_at_589_nm_by_polarisation": {"across c": 3.43, "along c": 3.25}, "birefringence_at_long_wavelengths": 0.004, "birefringence_at_589_nm": 0.179, "abbe_number": null, "onset_of_direct_absorption_at_1_per_μm_eV": 1.3, "onset_above_band_gap_eV": 0.48, "onset_of_direct_absorption_at_10_per_μm_eV": 1.75, "direct_absorption_at_589_nm_per_μm": 19, "efficiency_of_an_ideal_solar_cell_0.5_μm_thick_by_direct_absorption_percent": 17.5}, "ground_state": {"method": "r²SCAN+rVV10", "program": "dft", "energy_above_hull_meV_per_atom": 75, "magnetic_order": "none"}, "notes_on_the_results": {"notes": ["Every transition is moved up by 0.35 eV, which makes the least direct gap 1.23 eV, as in HSE06. The band gap in HSE06 is 0.82 eV, and without phonons nothing is absorbed between the two.", "The transition across r²SCAN+rVV10's least direct gap, at Γ, is allowed: its Kane energy 2|p|²/m is 1.66 eV, as a mean over polarisations (2.5 across c and 0.00 along c). That is summed over the 2 transitions within about 0.03 eV of the lowest. Another strong transition lies only 0.07 eV higher, and isn't counted.", "The polarisations' onsets lie close together: their spread, from where one reaches 1 per μm to where all do, is 0.04 eV.", "Up to 8 eV, the mean ε₂, smoothed by 0.1 eV, has peaks of 13 at 3.5 eV and 6.8 at 5.5 eV.", "Light of 589 nm lies above the direct gap, so the index there is the real part of a complex one, which we haven't tested and which can change fast with the wavelength. The mean index doesn't rise from 656 nm to 486, where it is 3.63 and 3.30, so it has no Abbe number.", "Sunlight (AM1.5G) offers 53.2 mA/cm² above the band gap of 0.82 eV, of which a film 500 nm thick on a mirror, with no reflection at its front, absorbs 36.1 by direct transitions. With only the radiative loss of a perfect absorber with that gap, a film's efficiency would be 17.5%. With so indirect a gap a real film also absorbs with a phonon's help, as silicon does, and could be far more efficient.", "Spin–orbit coupling, which is left out, narrows the least direct gap by 0.16 eV, and may move the onsets by as much.", "The onsets share the error of HSE06's gap. In our tests on 27 semiconductors to which it gave under 1 eV, HSE06 missed the measured gap by 0.2 eV on average.", "The remaining notes are on the crystal's structure and ground state.", "In r²SCAN+rVV10, a gap as narrow as this crystal's is often half the real one, or less."]}, "run_times": {"this_property": ["HSE06 single point with band energies (5 atoms, 108 k-points, bands at 3 k-points): 14 s on 16 vCPUs (AMD EPYC).", "r²SCAN+rVV10 single point with independent-particle optics (5 atoms, 250 k-points, 66 bands, k·p interpolation between the k-points): 29 s on 4 vCPUs (AMD EPYC).", "r²SCAN+rVV10 single point with independent-particle optics (5 atoms, 250 k-points, 1 k-point for the optics, 19 empty bands): 11 s on 4 vCPUs (AMD EPYC).", "Together these used 6.4 vCPU-minutes."]}}